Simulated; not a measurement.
{"formula": "Sc4PdGa2Al", "space_group": "R-3m", "property": "Bader charges", "method": {"name": "r²SCAN, with Bader's analysis of the density", "program": "our DFT code", "known_error": "In our tests on over 100 crystals, our DFT code's and VASP's mean charges of an element differed by 0.01 e in the median, and by about 0.3 e at most, in perchlorates, where our DFT code's match a calculation with all the electrons."}, "notes": ["Sites are numbered by element in the order of the structure's list, and are given only where an element's atoms differ by 0.05 e or more.", "A Bader charge is not an oxidation state: in a salt it's usually smaller, and in an alloy it also counts how the atoms share the space.", "Our own script averages the atoms' charges, and gives any maximum of the density on a bond between two like atoms of a non-metal or metalloid to those atoms.", "Electrons between the atoms, as in an electride, count as an atom's unless the density has a maximum there."], "structure": {"cell": {"a": 4.727, "c": 23.198}, "sites": [["Sc", "6c", 0, 0, 0.1219], ["Sc", "6c", 0, 0, 0.3725], ["Pd", "3a", 0, 0, 0], ["Ga", "6c", 0, 0, 0.2491], ["Al", "3b", 0, 0, 0.5]], "relaxed_in": "r²SCAN", "starting_structure": "a calculated one from the Alexandria database"}, "values": {"mean_charges_e": {"Sc": 1.45, "Pd": -1.8, "Ga": -1.41, "Al": -1.17}, "charges_of_unlike_sites_e": {"Sc1": 1.4, "Sc2": 1.49}, "mean_basin_volumes_Å3": {"Sc": 11.9, "Pd": 26.6, "Ga": 25.1, "Al": 25.3}}, "ground_state": {"method": "r²SCAN", "program": "our DFT code", "energy_above_hull_meV_per_atom": 80, "magnetic_order": "none"}, "run_times": {"this_property": ["Our DFT code, r²SCAN single point with Bader charges (8 atoms, 784 k-points): 36 s on 4 vCPUs (Intel Xeon)."]}}